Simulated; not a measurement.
{"conductor": "Ir (fcc)", "space_group": "Fm-3m (225)", "shape": "a free-standing (100) film", "atoms_in_the_bare_cut's_repeat": "Ir4", "cover_on_the_upper_face": "H", "nominal_thickness_nm_at_r²SCAN's_lattice": 0.77, "series": ["The (100) films of Ir (fcc), with H on the upper face", "Covers on the 0.77 nm (100) film of Ir (fcc)"], "about": "The ballistic conductance counts the channels that are open along the current, with the atoms at rest. It's the most that this perfect periodic structure could pass, with ideal contacts, and isn't a resistivity: a real line conducts far less once it's longer than a mean free path, and roughness can scatter its surface's states most.", "method": "Plane-wave PAW DFT in VASP, in r²SCAN, PBEsol, RPBE and PBEsol+SOC, at 450 eV, with the datasets H and Ir, about 13 Å of vacuum and no dipole correction. The structure is r²SCAN's, and in PBEsol and RPBE it's scaled evenly to that method's own bulk volume, without being relaxed again. PBEsol+SOC adds spin–orbit coupling to PBEsol's converged potential, without further self-consistency. The self-consistent run, which gives the work function, has a Gaussian smearing of 0.06 eV, and k-points that span 60 Å or more. In its fixed potential we took the bands and their slopes at 1404 k-points in r²SCAN, on a mesh that is 3 times as fine near the Fermi level. Our own script then continued each level linearly across its cell of that mesh, found the chemical potential at 300 K, and averaged the number of open channels over the electrons' energies. The bulk's values are calculated likewise, along the same direction. The nominal thickness is that of a layer that holds the conductor's atoms at the bulk's mean volume for an atom. The adsorption energy is over the bare film and half of a molecule of H2, at 0 K and with no zero-point energy, so a negative one binds. 1 fΩ m² is 10⁻¹⁵ Ω m², and one quantum is 77.5 µS.", "structure_found_by": "It's a flat cut through the crystal. It keeps r²SCAN's bulk lattice along its plane, in the shortest repeat. PBEsol relaxed all its atoms, both as cut and from a shaken start with no symmetry. The shaken one ended no lower, to within 4 meV, so r²SCAN then relaxed the other. Longer repeats and other packings weren't searched, so it needn't be the lowest form, and a real film might reconstruct or break up. One H atom in each 2 of those repeats was then set on the upper face at 6 places in turn, and the whole film was shaken and relaxed in PBEsol. Those ended up to 0.14 eV apart, and r²SCAN relaxed the lowest, in any symmetry that it nearly had and that cost it no energy. It did the same for the next that was over 0.02 eV higher, and this is the lower of the two. Other coverages, other orders and starts beneath the face weren't tried. The cover has one atom in every 2 repeats of the bare film, or 6.7 per nm². It's perfectly ordered, so it changes the bands but scatters nothing. Its atoms lie 3.9 Å apart, in rows that are 3.9 Å apart and run at 45° to [011] and 0° to [001]. r²SCAN's relaxation has 0.1 eV of smearing, and k-points that span 40 Å or more. With those it also tried a start with parallel moments and one with mixed signs. No moment of 0.1 μB stayed that lowers the cell by 3 meV, so the final runs start with no spin.", "tests": "Our sums gave free electrons' exact conductance within 1% in one, two and three dimensions, but they can miscount at a node or a small gap, usually upwards, unless the mesh there is very fine. Several metals' bulk conductances are within about 1% of those that a second code, our DFT code, gave by another method, and CoSi's and CuAl2's within 3%. A finer mesh moved most tested bulks' by at most about 1%. In seven films, of Cu, Ru, Mo, NiAl, MoP, CoSi and NbAs, a cutoff of 600 eV, 5 Å more vacuum, denser k-points or a finer mesh for the bands moved r²SCAN's conductance by at most 1.1%, its excess energy by 0.4% and its work function by 0.03 eV (0.7%). ", "lab_check": "The conductance hasn't been checked against measurements. The work functions missed our check, on 24 clean faces of ten elements, in films of 1.5 nm or more, against Derry, Kern and Worth's recommended values (as arXiv:1902.07811 quotes them). On average r²SCAN's were 0.28 eV (5.9%) off, PBEsol's 0.20 eV (4.2%) and RPBE's 0.41 eV (8.7%), mostly too low, where our mark was 5%. Their changes between faces were 38 to 43% off, against a mark of 35%, though about 89% had the right sign.", "results": {"r²SCAN": {"ballistic_conductance_along": {"[011]": {"in_quanta_of_2e2_over_h_per_nm_of_width": 17.4, "per_area_of_the_cross_section_per_fOhm_m2": 1.75, "the_bulk's_per_fOhm_m2": 2.01, "over_the_bulk's": 0.87, "over_the_bare_film's": 0.774, "quanta_with_the_chemical_potential_shifted_by_eV": {"-0.2": 17.2, "-0.1": 18.3, "+0.1": 15.8, "+0.2": 14.4}, "conductivity_over_the_bulk's_if_all_states_had_one_lifetime": 0.562}, "[001]": {"in_quanta_of_2e2_over_h_per_nm_of_width": 18.0, "per_area_of_the_cross_section_per_fOhm_m2": 1.81, "the_bulk's_per_fOhm_m2": 2.02, "over_the_bulk's": 0.895, "over_the_bare_film's": 0.79, "quanta_with_the_chemical_potential_shifted_by_eV": {"-0.2": 17.8, "-0.1": 18.8, "+0.1": 16.7, "+0.2": 15.5}, "conductivity_over_the_bulk's_if_all_states_had_one_lifetime": 0.565}}, "density_of_states_at_the_chemical_potential_per_eV_and_atom_of_the_conductor": 1.24, "the_bulk's_density_of_states": 0.876, "mean_of_the_two_faces'_work_functions_eV": 5.66, "adsorption_energy_eV_per_atom": -0.81}, "PBEsol": {"lengths_scaled_by": 0.9951, "ballistic_conductance_along": {"[011]": {"in_quanta_of_2e2_over_h_per_nm_of_width": 17.5, "per_area_of_the_cross_section_per_fOhm_m2": 1.77, "the_bulk's_per_fOhm_m2": 2.04, "over_the_bulk's": 0.865, "over_the_bare_film's": 0.778, "quanta_with_the_chemical_potential_shifted_by_eV": {"-0.2": 17.3, "-0.1": 18.3, "+0.1": 15.8, "+0.2": 14.7}, "conductivity_over_the_bulk's_if_all_states_had_one_lifetime": 0.561}, "[001]": {"in_quanta_of_2e2_over_h_per_nm_of_width": 18.0, "per_area_of_the_cross_section_per_fOhm_m2": 1.82, "the_bulk's_per_fOhm_m2": 2.06, "over_the_bulk's": 0.885, "over_the_bare_film's": 0.792, "quanta_with_the_chemical_potential_shifted_by_eV": {"-0.2": 18.0, "-0.1": 18.7, "+0.1": 16.7, "+0.2": 15.9}, "conductivity_over_the_bulk's_if_all_states_had_one_lifetime": 0.564}}, "density_of_states_at_the_chemical_potential_per_eV_and_atom_of_the_conductor": 1.26, "the_bulk's_density_of_states": 0.895, "mean_of_the_two_faces'_work_functions_eV": 5.68, "adsorption_energy_eV_per_atom": -0.9}, "RPBE": {"lengths_scaled_by": 1.0091, "ballistic_conductance_along": {"[011]": {"in_quanta_of_2e2_over_h_per_nm_of_width": 17.2, "per_area_of_the_cross_section_per_fOhm_m2": 1.72, "the_bulk's_per_fOhm_m2": 1.99, "over_the_bulk's": 0.861, "over_the_bare_film's": 0.775, "quanta_with_the_chemical_potential_shifted_by_eV": {"-0.2": 17.0, "-0.1": 18.1, "+0.1": 15.4, "+0.2": 14.0}, "conductivity_over_the_bulk's_if_all_states_had_one_lifetime": 0.554}, "[001]": {"in_quanta_of_2e2_over_h_per_nm_of_width": 17.8, "per_area_of_the_cross_section_per_fOhm_m2": 1.78, "the_bulk's_per_fOhm_m2": 2.01, "over_the_bulk's": 0.884, "over_the_bare_film's": 0.79, "quanta_with_the_chemical_potential_shifted_by_eV": {"-0.2": 17.8, "-0.1": 18.6, "+0.1": 16.3, "+0.2": 15.3}, "conductivity_over_the_bulk's_if_all_states_had_one_lifetime": 0.558}}, "density_of_states_at_the_chemical_potential_per_eV_and_atom_of_the_conductor": 1.37, "the_bulk's_density_of_states": 0.967, "mean_of_the_two_faces'_work_functions_eV": 5.43, "adsorption_energy_eV_per_atom": -0.58}, "PBEsol+SOC": {"lengths_scaled_by": 0.9951, "ballistic_conductance_along": {"[011]": {"in_quanta_of_2e2_over_h_per_nm_of_width": 15.2, "per_area_of_the_cross_section_per_fOhm_m2": 1.54, "the_bulk's_per_fOhm_m2": 1.94, "over_the_bulk's": 0.792, "over_the_bare_film's": 0.824, "quanta_with_the_chemical_potential_shifted_by_eV": {"-0.2": 13.3, "-0.1": 14.5, "+0.1": 14.1, "+0.2": 13.2}, "conductivity_over_the_bulk's_if_all_states_had_one_lifetime": 0.464}, "[001]": {"in_quanta_of_2e2_over_h_per_nm_of_width": 15.5, "per_area_of_the_cross_section_per_fOhm_m2": 1.56, "the_bulk's_per_fOhm_m2": 1.95, "over_the_bulk's": 0.803, "over_the_bare_film's": 0.849, "quanta_with_the_chemical_potential_shifted_by_eV": {"-0.2": 14.4, "-0.1": 15.2, "+0.1": 14.5, "+0.2": 13.8}, "conductivity_over_the_bulk's_if_all_states_had_one_lifetime": 0.474}}, "density_of_states_at_the_chemical_potential_per_eV_and_atom_of_the_conductor": 1.28, "the_bulk's_density_of_states": 0.91}}, "agreement_on_the_conductance_per_area": {"[011]": {"range_across_methods_as_percent_of_their_mean": 14, "it_is": "below the bulk's in every method"}, "[001]": {"range_across_methods_as_percent_of_their_mean": 15, "it_is": "below the bulk's in every method"}}, "inside_the_film": {"about": "In r²SCAN. The shares of the conductance along [011] weigh each state by its projections on the atoms' spheres, which favour d orbitals.", "layers": 4, "spacings_of_the_top_layers_in_the_bulk_and_here_A": [[1.926, 1.85], [1.926, 1.966], [1.926, 1.823]], "the_cover": {"atoms_per_nm2": 6.7, "height_over_the_conductor's_highest_atom_A": 1.15, "bonds_within_1.25_times_its_shortest_A": {"Ir": [1.79, 1.79]}, "percent_of_the_conductance": 0.1}, "percent_of_the_conductance_by_layer_from_the_top": [["Ir2", 28.2], ["Ir2", 19.8], ["Ir2", 21.1], ["Ir2", 30.8]]}, "structure_in_r²SCAN": {"repeat_A": [[2.724, 2.724, 0.0], [-2.724, 2.724, 0.0]], "currents'_directions": {"[011]": [1.0, 0.0, 0.0], "[001]": [0.707, 0.707, 0.0]}, "atoms_A": [["Ir", 1.453, 1.369, 7.516], ["Ir", 0.095, -0.001, 9.339], ["Ir", 1.449, 1.369, 11.305], ["Ir", 0.095, -0.001, 13.155], ["Ir", 1.462, 4.093, 7.516], ["Ir", 0.095, 2.739, 9.339], ["Ir", 1.465, 4.093, 11.305], ["Ir", 0.095, 2.739, 13.155], ["H", 0.095, 1.369, 14.303]]}, "run_times": ["r²SCAN relaxation of a bulk crystal, in VASP, 2 runs (1 atoms): 13 to 29 s each on 16 vCPUs (AMD EPYC).", "r²SCAN bands of a bulk crystal, in VASP (1 atoms): 200 s on 16 vCPUs (AMD EPYC).", "PBEsol relaxation of a bulk crystal, in VASP, 2 runs (1 atoms): 6 to 26 s each on 16 vCPUs (AMD EPYC).", "PBEsol bands of a bulk crystal, in VASP (1 atoms): 95 s on 16 vCPUs (AMD EPYC).", "RPBE relaxation of a bulk crystal, in VASP, 2 runs (1 atoms): 7 to 15 s each on 16 vCPUs (AMD EPYC).", "RPBE bands of a bulk crystal, in VASP (1 atoms): 379 s on 16 vCPUs (AMD EPYC).", "PBEsol bands with spin–orbit coupling of a bulk crystal, in VASP (1 atoms): 740 s on 16 vCPUs (AMD EPYC).", "PBEsol relaxation of a film, in VASP, 10 runs (4 to 9 atoms): 32 to 1,429 s each on 16 vCPUs (AMD EPYC, Intel Xeon).", "r²SCAN relaxation of a film, in VASP, 3 runs (4 to 9 atoms): 76 to 689 s each on 16 vCPUs (AMD EPYC, Intel Xeon).", "r²SCAN single point of a film, in VASP, 7 runs (4 to 9 atoms): 80 to 956 s each on 16 vCPUs (AMD EPYC, Intel Xeon).", "r²SCAN bands of a film, in VASP, 2 runs (4 to 9 atoms): 722 to 4,116 s each on 16 vCPUs (AMD EPYC, Intel Xeon).", "r²SCAN single point of a bulk crystal, in VASP (1 atoms): 42 s on 16 vCPUs (Intel Xeon).", "PBEsol bands of a film, in VASP, 2 runs (4 to 9 atoms): 421 to 2,134 s each on 16 vCPUs (AMD EPYC, Intel Xeon).", "PBEsol single point of a bulk crystal, in VASP (1 atoms): 30 s on 16 vCPUs (Intel Xeon).", "RPBE bands of a film, in VASP, 2 runs (4 to 9 atoms): 466 to 1,791 s each on 16 vCPUs (AMD EPYC, Intel Xeon).", "RPBE single point of a bulk crystal, in VASP (1 atoms): 15 s on 16 vCPUs (AMD EPYC).", "PBEsol bands with spin–orbit coupling of a film, in VASP, 2 runs (4 to 9 atoms): 2,646 to 7,773 s each on 16 vCPUs (AMD EPYC, Intel Xeon).", "PBEsol relaxation of a film, in VASP, which ended unfinished (9 atoms): 1,499 s on 16 vCPUs (AMD EPYC).", "r²SCAN relaxation of a molecule, in VASP, 2 runs (2 atoms): 26 to 31 s each on 16 vCPUs (AMD EPYC).", "r²SCAN single point of a molecule, in VASP (2 atoms): 12 s on 16 vCPUs (AMD EPYC).", "PBEsol single point of a film, in VASP (4 atoms): 22 s on 16 vCPUs (AMD EPYC).", "PBEsol relaxation of a molecule, in VASP, 2 runs (2 atoms): 6 to 11 s each on 16 vCPUs (AMD EPYC, Intel Xeon).", "PBEsol single point of a molecule, in VASP (2 atoms): 7 s on 16 vCPUs (AMD EPYC).", "RPBE single point of a film, in VASP (4 atoms): 18 s on 16 vCPUs (AMD EPYC).", "RPBE relaxation of a molecule, in VASP, 2 runs (2 atoms): 6 to 25 s each on 16 vCPUs (AMD EPYC).", "RPBE single point of a molecule, in VASP (2 atoms): 8 s on 16 vCPUs (AMD EPYC)."]}